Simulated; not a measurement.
{"formula": "UW3O11", "space_group": "Pmma", "property": "plasma frequency and Fermi velocity", "method": {"name": "r²SCAN+U (U = 1 eV on uranium and 3 eV on W)", "program": "The DFT code and BoltzTraP2 26.3.1", "known_error": "In our tests on 28 metals, its plasma frequencies missed the measured ones by 13% in the median and were mostly too high, most of all in the magnets Fe and FeSn, at 1.7 and 2.6 times the measured."}, "notes": ["BoltzTraP2 interpolated the bands from 637 irreducible k-points. The sums over the Fermi surface are at 300 K, without spin–orbit coupling. The plasma frequency is Drude's, unscreened. All electrons are taken to have one mean free path λ, which isn't calculated. Correlations that make electrons heavier are left out.", "In reality an actinide's 5f bands are much changed by spin–orbit coupling and by correlation, which are left out, so these figures are only a rough guide wherever those bands reach the Fermi level.", "These figures depend on the U, and this method can leave a real Mott insulator metallic.", "These are the figures of the magnetic order that is given, and can change much with that order.", "The remaining notes are on the crystal's structure and ground state.", "The ground state's moments on uranium are the spins alone, without the orbital moments that spin–orbit coupling brings. The real moments on uranium, and their order, may be quite different, or they may vanish.", "r²SCAN+U can choose the wrong magnetic order, or give one to a crystal that really has none."], "caution": "Some of these results are doubtful; see the notes after them.", "structure": {"cell": {"a": 7.49, "b": 3.871, "c": 14.021}, "sites": [["U", "2e", 0.25, 0, 0.4834], ["W", "2a", 0, 0, 0], ["W", "4i", 0.0002, 0, 0.734], ["O", "2b", 0, 0.5, 0], ["O", "2e", 0.25, 0, 0.3053], ["O", "2e", 0.25, 0, 0.7456], ["O", "2e", 0.25, 0, 0.9802], ["O", "2f", 0.25, 0.5, 0.4632], ["O", "4i", 0.0352, 0, 0.5904], ["O", "4i", 0.0404, 0, 0.1381], ["O", "4j", 0.001, 0.5, 0.2709]], "relaxed_in": "r²SCAN+U (U = 1 eV on uranium and 3 eV on W)", "starting_structure": "a calculated one from the Materials Project"}, "values": {"plasma_frequency_eV": 2.7, "rms_fermi_velocity_1e5_m_per_s": 7.2, "resistivity_times_mean_free_path_1e-16_ohm_m2": 48.7, "lowest_plasma_frequency_eV": 0.08, "highest_plasma_frequency_eV": 3.49, "resistivity_times_mean_free_path_along_best_axis_1e-16_ohm_m2": 31.2, "resistivity_times_mean_free_path_along_worst_axis_1e-16_ohm_m2": null, "spin_polarisation_of_current_percent": 58}, "ground_state": {"method": "r²SCAN+U", "program": "dft", "energy_above_hull_meV_per_atom": 36, "magnetic_order": "ferromagnetic", "kind_of_order_is_decided_in_this_method": false}, "notes_on_the_results": {"notes": ["The plasma frequency is 3.49 eV along b, 3.12 along a and 0.08 along c, with a root mean square of 2.70.", "The resistivity times λ is 31.2 × 10⁻¹⁶ Ω m² along b, 33.9 along a and 41000 along c, with a harmonic mean of 48.7. A product of over 999 isn't given as a value, since it is only rough, and the k-mesh's noise can make it far too low.", "The mean plasma frequency is 2.40 eV for the majority spin and 1.24 eV for the minority spin, which add in squares. In these sums the two spins have 0.06 and 0.02 states per eV and atom, with root-mean-square velocities of 7.21 and 7.16 × 10⁵ m/s. With one relaxation time, the current's spin polarisation is 58%, in favour of the majority spin.", "A plasma frequency under 0.2 eV may be mostly the k-mesh's noise.", "The remaining notes are on the crystal's structure and ground state.", "The magnetic order is undecided, since the lowest states are too close to rank with confidence.", "The ground state's Fermi level lies about 0.9 eV above a gap of about 0.6 eV, with 2 electrons between them for every 30 atoms.", "The crystal comes out as a metal with its U, which suits insulators: a U favours moments, and an order of charges or orbitals that would open a gap can be missed."]}, "run_times": {"this_property": ["r²SCAN+U single point with band energies, 8 runs (30 atoms, 256 k-points, spin-polarised): from 6.2 min (bands at 112 k-points) to 10 min (bands at 320 k-points) on 32 vCPUs (AMD EPYC), summing to 67 min.", "BoltzTraP2, band interpolation and Boltzmann transport, 4 runs (30 atoms, 13 bands): from 4 s (48 irreducible k-points) to 5 s (637 irreducible k-points) on 4 vCPUs, summing to 17 s.", "Together these used 36 vCPU-hours."]}}